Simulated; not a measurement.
{"formula": "Sc5TiRu6", "space_group": "Immm", "property": "relaxed structure and formation energy", "method": {"name": "r²SCAN", "program": "dft", "known_error": "On alloys and other crystals with few anions or none in our tests, it missed measured formation enthalpies by 0.05 eV per atom and volumes by 1.5% on average. Its competing phases and elements may have used any of our builds. Put on one zero, their energies agreed within 0.13 meV per atom in nine of ten, but about one magnetic run in fifty ended in another state."}, "notes": ["A learned potential took the relaxation's first steps, and DFT finished it. No distortion of lower symmetry was looked for, except any that an order of spins or orbitals brings, so the crystal may be unstable against one.", "The hull is built from a list of measured and predicted phases of these elements, in the same method. Most of those were relaxed by a learned potential and then loosely by DFT, which in a few left the potential's cell as it was.", "In our tests the cohesive energies of 22 transition metals missed by 0.4 eV per atom on average, and a compound carries its elements' errors in proportion.", "The states at the Fermi level are averaged over about 0.1 eV.", "A label such as Sc1 counts that element's sites, in the structure's order.", "The formation energy is relative to hcp Sc (ferromagnetic in r²SCAN, unlike the real metal; the moments lower that metal by about 40 meV per Sc atom), ω-Ti (lower in r²SCAN than its usual form) and hcp Ru.", "Our list of phases has no other structure of this formula, so none was compared."], "values": {"formation_energy_eV_per_atom": -0.608, "energy_above_hull_meV_per_atom": 7, "cohesive_energy_eV_per_atom": 5.82, "band_gap_eV": 0.0, "states_at_fermi_level_per_eV_per_atom": 0.66, "unenhanced_sommerfeld_coefficient_mJ_per_K2_per_mol_of_atoms": 1.55, "density_g_per_cm3": 7.64, "volume_Å3_per_atom": 15.93, "magnetic_order": "none", "dimensions_of_bonding": 3, "is_polar": false, "nearest_neighbours_Å": {"Ti–Ru": 2.68, "Sc–Ru": 2.71}, "neighbours": {"Sc1": "8 Ru (4 at 2.72 and 4 at 2.78 Å), 4 Sc at 3.16 Å and 2 Ti at 3.17 Å", "Sc2": "8 Ru (2 at 2.71, 4 at 2.73 and 2 at 2.81 Å), 2 Ti at 3.17 Å and 4 Sc (2 at 3.17 and 2 at 3.18 Å)", "Sc3": "8 Ru (4 at 2.77 and 4 at 2.78 Å) and 6 Sc (2 at 3.16, 2 at 3.17 and 2 at 3.18 Å)", "Ti": "8 Ru (4 at 2.68 and 4 at 2.71 Å) and 6 Sc at 3.17 Å", "Ru1": "6 Sc (2 at 2.71 and 4 at 2.78 Å), 2 Ti at 2.71 Å and 5 Ru (1 at 3.05 and 4 at 3.13 Å)", "Ru2": "1 Ti at 2.68 Å, 7 Sc at 2.72 to 2.81 Å and 6 Ru at 3.10 to 3.25 Å"}, "lowest_mixture_of_other_formulas": [{"formula": "ScRu", "space_group": "Pm-3m", "share_of_atoms": 0.667, "formation_energy_eV_per_atom": -0.559, "structure_is_from": "the Materials Project"}, {"formula": "ScTiRu2", "space_group": "P4/mmm", "share_of_atoms": 0.333, "formation_energy_eV_per_atom": -0.725, "structure_is_from": "OQMD"}], "energy_above_that_mixture_meV_per_atom": 7}, "structure": {"cell": {"a": 4.484, "b": 6.346, "c": 13.437}, "sites": [["Sc", "2a", 0, 0, 0], ["Sc", "4i", 0, 0, 0.3334], ["Sc", "4j", 0.5, 0, 0.1661], ["Ti", "2d", 0.5, 0, 0.5], ["Ru", "4h", 0, 0.24, 0.5], ["Ru", "8l", 0, 0.2554, 0.1626]], "relaxed_in": "r²SCAN", "before_relaxation": {"source": "a guess, made by putting other elements into another crystal's structure, and relaxing or resizing it with learned potentials", "space_group": "Immm", "cell": {"a": 4.495, "b": 6.358, "c": 13.436}, "sites": [["Sc", "2a", 0, 0, 0], ["Sc", "4i", 0, 0, 0.3292], ["Sc", "4j", 0.5, 0, 0.1649], ["Ti", "2d", 0.5, 0, 0.5], ["Ru", "4h", 0, 0.2349, 0.5], ["Ru", "8l", 0, 0.2574, 0.1606]]}}, "notes_on_the_results": {"notes": ["The relaxed crystal is itself among the listed phases, one built by analogy with a form of Sc₅HfRu₆.", "No lower state came from starting with parallel or opposed spins."]}, "run_times": {"relaxation_and_ground_state": ["The learned potential PET-MAD, first guess at the structure, which DFT may not use (12 atoms): 13 s on 4 vCPUs (AMD EPYC).", "r²SCAN single point, 8 runs (12 atoms): from 19 s (48 k-points, spin-polarised) to 55 s (200 k-points, spin-polarised, light settings) on 4 vCPUs (Intel Xeon), summing to 4.3 min.", "r²SCAN single point, 3 runs: from 7 s (12 atoms, 200 k-points, spin-polarised, light settings) to 14 s (12 atoms, 480 k-points) on 16 vCPUs, summing to 33 s.", "r²SCAN relaxation, 2 runs (12 atoms): 6 s (192 k-points, 4 steps) and 27 s (480 k-points, 3 steps) on 16 vCPUs.", "r²SCAN single point with band energies (12 atoms, 240 k-points, bands at 220 k-points): 24 s on 16 vCPUs (Intel Xeon).", "Together these used 42 vCPU-minutes."]}}